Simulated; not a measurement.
{"property": "adsorption energy", "adsorbate": "HNEt2", "adsorbate_name": "diethylamine", "adsorbate_formula": "C4H11N", "surface": "bare Cu(111)", "series": ["Adsorption of the secondary amines on bare Cu(111), changing the alkyl groups", "Adsorption of HNEt2 on the close-packed faces of bare metals, changing the metal", "Adsorption of HNEt2 on the metals, nitrides and oxides that meet in selective deposition, changing the surface"], "definition": "The energy of the slab with one adsorbate, less those of the relaxed clean slab and the free adsorbate, so that a negative one means binding. It has no zero-point, thermal or spin–orbit term.", "method": "Plane-wave PAW DFT, with a dipole correction and Gaussian smearing of 0.2 eV, extrapolated to none. r²SCAN+rVV10 relaxed the slabs at a cutoff of 570 eV with a shifted 2×2 mesh, and their energies are single points with a shifted 4×4 mesh. rev-vdW-DF2 and vdW-DF2 each relaxed the lowest structure and its references again, with no search of its own (so a looser form may be lower in it) and with the slab scaled to its own lattice, at 510 eV (570 for vdW-DF2). The free adsorbate is in a box, at Γ with 0.01 eV of smearing, relaxed from a conformer that the learned potential OrbMol chose. The DFT code's cutoffs are the middle of a smooth edge, and its single points have its search for lower electronic states. The slab's runs have no spin.", "slab": "The slab was cut from the bulk crystal, with 4 atomic layers. The lowest 2 are held at the bulk's places. Its cell has 64 Cu, and one adsorbate on one side, which is 1.14 per nm².", "search": "The learned potential PET-MAD with D3 and another learned potential proposed poses from 240 starts and 48 further moves. DFT took a few steps in 10 trials, and went on to relax 5. The search was for the whole molecule, and didn't look for its reactions, whose products may lie much lower. Starts were put in contact, so a barrier may lie between the gas and a structure here.", "known_errors": "Against 16 measured energies of NH₃ and small organic molecules on Cu, Ag, Au and Pt, r²SCAN+rVV10 failed our check. It missed them by 0.22 eV on average (31% of their mean), always binding too strongly, and changes between like cases by 0.22 eV (42%). The other methods' errors in the energies were 11% in rev-vdW-DF2, 34% in vdW-DF2 and 55% in RPBE (4 cases). Against the RPA on its own structures, on Cu, Ru, Mo and TiN, r²SCAN+rVV10 bound molecules more strongly by 0.42 eV on average (44%, in 38 cases), and atoms and radicals by 0.45 eV (12%, in 17). rev-vdW-DF2 did so by 21% and 13%. In 70 random cases, two searches that were at least as thorough as this one differed by over 0.05 eV in five (by up to 1.2 eV, or about 50%), and in a sixth only one of them found a minimum with the molecule whole. So a lower structure is missed in a few per cent or more. In 25 cases, 1.3 to 2 times the area moved the energy by 0.02 eV on average (1%), and 0.19 at most. On ten metallic faces two more held layers moved CO's and O's energies by 0.06 eV on average (2%), and by 0.13 at most.", "adsorption_energy_eV": {"r²SCAN+rVV10": -1.09, "rev-vdW-DF2": -0.88, "vdW-DF2": -0.64}, "agreement": "The 3 functionals agree on the sign. They span 0.45 eV, or 41% of r²SCAN+rVV10's value.", "log10_of_the_desorption_rate_per_s": {"about": "Only an estimate, which takes the binding energy for the barrier. Its prefactor of 1e16 per second is assumed, and could be off by two or three powers of ten. Each 0.1 eV of error in the energy is about another, and r²SCAN+rVV10 mostly binds too strongly, so the true rate is probably higher, and may lie outside the range. A reaction may come first.", "150 °C": {"r²SCAN+rVV10": 3, "range_over_the_functionals": [3, 8]}, "300 °C": {"r²SCAN+rVV10": 6, "range_over_the_functionals": [6, 10]}}, "in_r²SCAN+rVV10": {"geometry": {"about": "A bond here is a distance within 0.4 Å of the sum of two covalent radii, or 0.3 Å with H.", "binding": "Its N is bonded to 1 Cu of the surface.", "bonds_to_the_surface": {"adsorbate N (which had bonds to 2 C and 1 H) to surface Cu": {"ang": [2.13], "bond_index_ICOBI": [0.19]}}, "height_of_its_lowest_N_over_the_outermost_Cu_ang": 2.3, "its_most_changed_bonds_free_and_adsorbed_ang": {"C–N": [[1.455, 1.485], [1.455, 1.481]], "C–H": [[1.105, 1.092], [1.105, 1.096], [1.093, 1.099], [1.09, 1.093]]}, "angles_free_and_adsorbed_deg": {"at its bonded N": [[109.0, 109.0, 113.2], [106.5, 107.0, 114.0]]}, "largest_move_in_the_slab_but_for_H_ang": {"Cu": 0.19}, "shortest_distance_to_its_periodic_images_ang": 5.67}, "parts_of_the_energy_eV": {"straining_the_slab": 0.1, "straining_the_adsorbate": 0.13, "between_its_periodic_images_without_the_slab": 0.0, "joining_the_two_in_those_shapes": -1.32}, "rVV10's_term_within_the_whole_eV": -0.45, "bader_charges_e": {"net_on_the_adsorbate's_atoms": 0.06, "at_its_closest_bonds_before_and_after": {"adsorbate N (which had bonds to 2 C and 1 H)": [-1.04, -1.04], "surface Cu": [-0.03, 0.17]}}, "dipole_of_the_free_adsorbate_debye": 0.85, "work_function_clean_and_covered_eV": [4.93, 3.62], "d_band_centre_of_the_clean_site_from_the_fermi_level_eV": {"Cu": -2.61}, "other_relaxed_structures": [{"binding": "Its N is bonded to 1 Cu of the surface.", "closest_bonds": ["adsorbate N (which had bonds to 2 C and 1 H) to surface Cu, 2.14 Å"], "energy_from_the_same_zero_eV": -1.04}, {"binding": "Its H is near enough to the surface's Cu for a long or partial bond.", "closest_bonds": ["adsorbate H (which had bonds to 1 C) to surface Cu, 2.02 Å"], "energy_from_the_same_zero_eV": -0.79}], "structure": {"about": "In Å, from the slab's nearest atom, with z along the outward normal.", "cell_ang": [[10.07, 0.0, 0.0], [-5.035, 8.721, 0.0], [0.0, 0.0, 27.0]], "adsorbate": ["C 1.28 -1.69 3.04", "C 1.20 -0.19 2.84", "N -0.02 0.24 2.11", "C -1.28 -0.18 2.76", "C -1.43 0.27 4.21", "H 0.53 -2.05 3.75", "H 1.12 -2.23 2.10", "H 2.27 -1.97 3.41", "H 1.26 0.32 3.81", "H 2.06 0.15 2.24", "H -0.01 1.26 2.11", "H -1.37 -1.26 2.66", "H -2.09 0.25 2.16", "H -2.43 0.01 4.56", "H -0.71 -0.21 4.87", "H -1.31 1.35 4.30"], "nearest_atoms_of_the_slab": ["Cu 0.00 0.00 0.00", "Cu 1.27 -2.19 -0.21", "Cu -2.55 0.01 -0.22", "Cu 2.54 0.01 -0.22", "Cu -1.27 2.22 -0.22", "Cu 1.26 2.22 -0.22", "Cu -1.28 -2.19 -0.21", "Cu 0.00 -4.36 -0.19", "Cu 2.51 -4.35 -0.19", "Cu -3.78 2.19 -0.20", "Cu 3.78 -2.17 -0.19", "Cu 3.77 2.19 -0.19", "Cu -5.04 0.01 -0.19", "Cu -3.79 -2.17 -0.19", "Cu 0.00 4.37 -0.18"]}}, "as_the_other_functionals_relaxed_it": {"rev-vdW-DF2": {"lattice_longer_by_percent": 1.3, "bond_from_its_N_to_Cu_ang": 2.16}, "vdW-DF2": {"lattice_longer_by_percent": 5.4, "bond_from_its_N_to_Cu_ang": 2.3}}, "orbital_levels_from_the_vacuum_eV": {"about": "An empty level within 1.2 eV of the vacuum is left out.", "r²SCAN+rVV10": {"free_adsorbate": {"highest_filled": -5.28}}}, "runs_below": "They are those on the slab with its adsorbate, and any that ran out of memory. The references' had like inputs, and are left out with their warnings. The first steps were stopped after six on purpose, which the DFT code can call a failure.", "run_times": ["relaxations with a learned potential, and not DFT (80 atoms): 31 s on one shared H100.", "search for poses with the learned potential PET-MAD-S 1.6.0 and D3 (80 atoms): 1,032 s on 16 vCPUs (AMD EPYC).", "r²SCAN+rVV10 first steps from several poses in the DFT code, 3 runs (80 atoms): 524 to 921 s each on 8 vCPUs (AMD EPYC).", "r²SCAN+rVV10 relaxation, 5 runs (80 atoms): 86 to 627 s each on 8 vCPUs (AMD EPYC).", "r²SCAN+rVV10 single point, 4 runs (80 atoms): 291 to 669 s each on 16 vCPUs (AMD EPYC, Intel Xeon).", "rev-vdW-DF2 relaxation (80 atoms): 553 s on 8 vCPUs (AMD EPYC).", "rev-vdW-DF2 single point (80 atoms): 89 s on 16 vCPUs (AMD EPYC).", "vdW-DF2 relaxation (80 atoms): 885 s on 8 vCPUs (AMD EPYC).", "vdW-DF2 single point (80 atoms): 117 s on 16 vCPUs (AMD EPYC)."]}